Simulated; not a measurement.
{"formula": "SiC", "crystal": "4H-SiC", "space_group": "P6_3mc", "property": "how much a point defect lowers the lattice thermal conductivity", "of": {"defect": "Pb on C's site", "site": "2b (0.3333, 0.6667, 0.4381)", "charge": 0, "unpaired_electrons": 0, "guest's_distance_from_that_site_in_r²SCAN_Å": 0.02, "masses_amu": {"Pb": 207.2, "C": 12.0}, "1e20_per_cm3_as_percent_of_the_atoms": 0.1}, "series": ["Defects on C's site in 4H-SiC, at a charge of 0, as scatterers of heat", "Pb on C's site in 4H-SiC, at each charge, as a scatterer of heat", "Pb on C's site in different crystals, at a charge of 0, as a scatterer of heat"], "method": {"programs": "VASP 6.6.1 for the forces, phono3py 4.13 for three-phonon scattering and the Boltzmann equation, FourPhonon 1.3 for four-phonon scattering, and our own scripts for the sum over the three lowest branches, isotope scattering (by Tamura's formula), relaxations, force constants and T-matrix", "steps": ["The defect's spin and starting structure were taken from a separate search of ours in VASP, among several structures. By that search's energies in r²SCAN, set against HSE06's band edges, this is its stable charge for Fermi levels from 1.27 to 3.14 eV above the valence-band top, in a gap of 3.14 eV.", "It was relaxed in r²SCAN in supercells of 72 and 256 sites, and from r²SCAN's structure in HSE06 and in PBEsol in 72, each at that method's own lattice constants. Since one k-point can distort a defect in the small supercell, r²SCAN relaxed it there with 3 symmetric ones, and the force that one alone then leaves was taken out of the other two methods' relaxations. Its distances and stretching constants are given for the large supercell in r²SCAN, and for the small one in the other two.", "In each of those, force constants were calculated for the guest and its first neighbours, and for any far-moved or spin-bearing atoms and their neighbours, by moves of ±0.02 Å, with symmetry used for equivalent atoms. HSE06 and PBEsol take the change from the small supercell to the large one from r²SCAN. Further out, to about 8 Å, the change in the force constants comes from the defect's strain and the pure crystal's third-order constants.", "Each phonon's rate of scattering is the T-matrix's, which holds to all orders for one defect in an endless crystal (after Mingo and others, 2010). It's averaged over the defect's orientations, multiplied by the concentration, and added to the phonon's other rates. A rate that is given for a frequency is a weighted mean over the phonons within about 12% of it, each scaled to it as the fourth power (or within about 20% and as the square, for the pure crystal's). So near a sharp resonance it can be far from the rate at that very frequency. Mass and bonds interfere, so their separate parts don't add up to the whole. A resonance here is a frequency at which one scattering channel's phase shift rises through an odd multiple of π/2, where that channel scatters as strongly as it can. It may be sharp or very broad, and is counted only if the shift goes on by at least 0.1π before it falls back. The shifts are found with the crystal's spectrum smoothed over about 0.2% of its highest frequency, so a resonance that needs a sharper feature of that spectrum, such as a flat band's edge, isn't counted. In 200 tests on coarser grids of frequencies and wavevectors, 96% gave the same result within 3%. In the others the lowest resonance moved by up to 60%, or was found on only one grid.", "The pure crystal was relaxed in each method, at 0 K and with no thermal expansion. HSE06's was relaxed in r²SCAN with the hybrid's change in the forces and stress added, as found in a supercell of 72 atoms.", "Its harmonic force constants come from moving each atom by ±0.02 Å, in r²SCAN in a supercell of 256 atoms. HSE06's and PBEsol's are those, plus the method's own difference from r²SCAN in 72 atoms. Each supercell has one k-point, away from Γ, and a cutoff of 420 eV. The dipoles' long-range part has VASP's Born charges in PBEsol, and the electronic permittivity in r²SCAN from our DFT code. It's multiplied by 1.02 in HSE06 and 0.92 in PBEsol, as fitted to their distant force constants.", "Its third- and fourth-order constants were fitted to the forces in small, randomly shaken supercells, in r²SCAN and in PBEsol. HSE06 has no fit of its own. It takes r²SCAN's, with the third order multiplied by 1.03, the ratio of the two methods' cubic forces in one shaken supercell.", "The conductivity is the lattice's alone, with three-phonon, four-phonon and natural isotope scattering, and is a mean over directions unless one is named. Relaxation times were summed over a mesh of 3,703 wavevectors, except in the three lowest branches, which our own script summed over 6,000 distinct ones that crowd towards Γ. There the three- and four-phonon rates are interpolated, with the three-phonon ones near Γ calculated on meshes two and four times as fine. For longer waves than were calculated, both are taken to fall as the square of the frequency. What the full solution of the Boltzmann equation adds to the relaxation times' result was taken from a mesh of 1,125 wavevectors, and the tunnelling between branches was added."], "known_error": "This method missed our pass mark against measurements at 300 K. For 11 impurities that give few free carriers, r²SCAN's added thermal resistivity is typically off by a factor of 1.6, either way, where the mark was 1.5. The worst three are off by 2.5 to 3, and the conductivity itself typically by 22%. Of 21 pairs of their samples that differ clearly, 15 are in the right order. A twelfth impurity gave no result. The change in the force constants is cut off beyond the nearest atoms, in every method alike. Against r²SCAN's own forces for a frozen sound wave, on ten dopants, that put the bonds' part of the scattering off by about 10% in the middle of the acoustic band, and by a typical factor of 1.5 (2.7 at worst) at the lowest frequencies tested, either way. Against published calculations of 12 defects, r²SCAN's added resistivity is within 40% for nine. For three shallow dopants it's about two to four times smaller than theirs, which we haven't explained."}, "results": {"r²SCAN": {"mean_conductivity_at_300_K_W_per_m_K": {"pure": 412, "1e17 per cm³": 407, "1e18 per cm³": 378, "1e19 per cm³": 279, "1e20 per cm³": 114, "1e21 per cm³": 27.7}, "defects_per_cm3_that_lower_it_by": {"a tenth": 1.3e+18, "half": 2.7e+19}, "with_1e20_defects_per_cm3": {"fall_at_300_K_percent": 72, "added_thermal_resistivity_at_300_K_m_K_per_kW": 6.4, "conductivity_at_300_K_with_part_of_the_scattering_W_per_m_K": {"the change of mass alone": 119, "the change of the bonds alone": 254}, "other_conductivities_W_per_m_K": {"across c, at 300 K": {"pure": 438, "with_defects": 118}, "along c, at 300 K": {"pure": 361, "with_defects": 105}, "at 200 K": {"pure": 898, "with_defects": 148}, "at 400 K": {"pure": 260, "with_defects": 94.9}, "at 600 K": {"pure": 150, "with_defects": 72.5}, "with boundaries that limit free paths to 20 nm, at 300 K": {"pure": 32.1, "with_defects": 24.0}, "with boundaries that limit free paths to 100 nm, at 300 K": {"pure": 93.8, "with_defects": 49.6}, "with boundaries that limit free paths to 1000 nm, at 300 K": {"pure": 233, "with_defects": 76.0}}, "below_which_half_of_the_heat_is_carried_by_relaxation_times_at_300_K": {"frequency_THz": {"pure": 5.1}, "free_path_nm": {"pure": 700}}, "mean_scattering_rates_of_phonons_at_300_K_per_ns": {"2 THz": {"by_the_defects": 11, "by_their_mass_alone": 6.0, "by_their_bonds_alone": 0.12, "in_the_pure_crystal": 1.9}, "3 THz": {"by_the_defects": 1000, "by_their_mass_alone": 89, "by_their_bonds_alone": 0.65, "in_the_pure_crystal": 6.6}, "4 THz": {"by_the_defects": 130, "by_their_mass_alone": 930, "by_their_bonds_alone": 2.3, "in_the_pure_crystal": 6.6}, "6 THz": {"by_the_defects": 49, "by_their_mass_alone": 120, "by_their_bonds_alone": 20, "in_the_pure_crystal": 22}, "8 THz": {"by_the_defects": 120, "by_their_mass_alone": 61, "by_their_bonds_alone": 190, "in_the_pure_crystal": 30}, "12 THz": {"by_the_defects": 120, "by_their_mass_alone": 80, "by_their_bonds_alone": 100, "in_the_pure_crystal": 100}}}, "lowest_resonance": {"frequency_THz": 3.1}, "the_guest's_neighbours": [{"to": "3 Si", "distance_Å": 2.3, "stretching_constant_eV_per_Å2": 17.7}, {"to": "1 Si", "distance_Å": 2.31, "stretching_constant_eV_per_Å2": 16.4}], "C's_neighbours_in_the_pure_crystal": [{"to": "3 Si", "distance_Å": 1.88, "stretching_constant_eV_per_Å2": 10.3}, {"to": "1 Si", "distance_Å": 1.89, "stretching_constant_eV_per_Å2": 9.6}], "principal_stiffnesses_against_moving_that_atom_alone_eV_per_Å2": {"Pb": [26.1, 27.2, 27.2], "C in the pure crystal": [25.0, 25.5, 25.5]}}, "HSE06": {"mean_conductivity_at_300_K_W_per_m_K": {"pure": 454, "1e17 per cm³": 448, "1e18 per cm³": 414, "1e19 per cm³": 299, "1e20 per cm³": 118, "1e21 per cm³": 28.4}, "defects_per_cm3_that_lower_it_by": {"a tenth": 1.2e+18, "half": 2.5e+19}, "with_1e20_defects_per_cm3": {"fall_at_300_K_percent": 74, "added_thermal_resistivity_at_300_K_m_K_per_kW": 6.3, "conductivity_at_300_K_with_part_of_the_scattering_W_per_m_K": {"the change of mass alone": 124, "the change of the bonds alone": 267}, "other_conductivities_W_per_m_K": {"across c, at 300 K": {"pure": 482, "with_defects": 122}, "along c, at 300 K": {"pure": 396, "with_defects": 109}, "at 200 K": {"pure": 973, "with_defects": 151}, "at 400 K": {"pure": 287, "with_defects": 99.2}, "at 600 K": {"pure": 165, "with_defects": 76.6}, "with boundaries that limit free paths to 20 nm, at 300 K": {"pure": 33.0, "with_defects": 24.5}, "with boundaries that limit free paths to 100 nm, at 300 K": {"pure": 98.2, "with_defects": 50.9}, "with boundaries that limit free paths to 1000 nm, at 300 K": {"pure": 251, "with_defects": 78.2}}, "below_which_half_of_the_heat_is_carried_by_relaxation_times_at_300_K": {"frequency_THz": {"pure": 5.1}, "free_path_nm": {"pure": 820}}, "mean_scattering_rates_of_phonons_at_300_K_per_ns": {"2 THz": {"by_the_defects": 11, "by_their_mass_alone": 6.0, "by_their_bonds_alone": 0.14, "in_the_pure_crystal": 1.8}, "3 THz": {"by_the_defects": 1100, "by_their_mass_alone": 89, "by_their_bonds_alone": 0.72, "in_the_pure_crystal": 6.0}, "4 THz": {"by_the_defects": 120, "by_their_mass_alone": 910, "by_their_bonds_alone": 2.5, "in_the_pure_crystal": 5.9}, "6 THz": {"by_the_defects": 49, "by_their_mass_alone": 120, "by_their_bonds_alone": 24, "in_the_pure_crystal": 20}, "8 THz": {"by_the_defects": 120, "by_their_mass_alone": 62, "by_their_bonds_alone": 190, "in_the_pure_crystal": 30}, "12 THz": {"by_the_defects": 120, "by_their_mass_alone": 80, "by_their_bonds_alone": 110, "in_the_pure_crystal": 91}}}, "lowest_resonance": {"frequency_THz": 3.0}, "the_guest's_neighbours": [{"to": "3 Si", "distance_Å": 2.28, "stretching_constant_eV_per_Å2": 18.8}, {"to": "1 Si", "distance_Å": 2.3, "stretching_constant_eV_per_Å2": 17.2}], "C's_neighbours_in_the_pure_crystal": [{"to": "3 Si", "distance_Å": 1.88, "stretching_constant_eV_per_Å2": 10.8}, {"to": "1 Si", "distance_Å": 1.89, "stretching_constant_eV_per_Å2": 10.1}], "principal_stiffnesses_against_moving_that_atom_alone_eV_per_Å2": {"Pb": [26.3, 27.3, 27.3], "C in the pure crystal": [25.8, 26.3, 26.3]}}, "PBEsol": {"mean_conductivity_at_300_K_W_per_m_K": {"pure": 415, "1e17 per cm³": 410, "1e18 per cm³": 381, "1e19 per cm³": 279, "1e20 per cm³": 112, "1e21 per cm³": 27.0}, "defects_per_cm3_that_lower_it_by": {"a tenth": 1.4e+18, "half": 2.6e+19}, "with_1e20_defects_per_cm3": {"fall_at_300_K_percent": 73, "added_thermal_resistivity_at_300_K_m_K_per_kW": 6.6, "conductivity_at_300_K_with_part_of_the_scattering_W_per_m_K": {"the change of mass alone": 115, "the change of the bonds alone": 242}, "other_conductivities_W_per_m_K": {"across c, at 300 K": {"pure": 440, "with_defects": 116}, "along c, at 300 K": {"pure": 363, "with_defects": 102}, "at 200 K": {"pure": 888, "with_defects": 142}, "at 400 K": {"pure": 262, "with_defects": 93.5}, "at 600 K": {"pure": 151, "with_defects": 71.7}, "with boundaries that limit free paths to 20 nm, at 300 K": {"pure": 31.6, "with_defects": 23.6}, "with boundaries that limit free paths to 100 nm, at 300 K": {"pure": 92.0, "with_defects": 48.7}, "with boundaries that limit free paths to 1000 nm, at 300 K": {"pure": 230, "with_defects": 75.1}}, "below_which_half_of_the_heat_is_carried_by_relaxation_times_at_300_K": {"frequency_THz": {"pure": 4.9}, "free_path_nm": {"pure": 850}}, "mean_scattering_rates_of_phonons_at_300_K_per_ns": {"2 THz": {"by_the_defects": 17, "by_their_mass_alone": 7.3, "by_their_bonds_alone": 0.16, "in_the_pure_crystal": 2.2}, "3 THz": {"by_the_defects": 1000, "by_their_mass_alone": 130, "by_their_bonds_alone": 0.87, "in_the_pure_crystal": 6.0}, "4 THz": {"by_the_defects": 72, "by_their_mass_alone": 800, "by_their_bonds_alone": 3.2, "in_the_pure_crystal": 5.8}, "6 THz": {"by_the_defects": 47, "by_their_mass_alone": 95, "by_their_bonds_alone": 45, "in_the_pure_crystal": 23}, "8 THz": {"by_the_defects": 130, "by_their_mass_alone": 60, "by_their_bonds_alone": 170, "in_the_pure_crystal": 35}, "12 THz": {"by_the_defects": 120, "by_their_mass_alone": 89, "by_their_bonds_alone": 100, "in_the_pure_crystal": 100}}}, "lowest_resonance": {"frequency_THz": 2.8}, "the_guest's_neighbours": [{"to": "3 Si", "distance_Å": 2.3, "stretching_constant_eV_per_Å2": 16.9}, {"to": "1 Si", "distance_Å": 2.32, "stretching_constant_eV_per_Å2": 15.5}], "C's_neighbours_in_the_pure_crystal": [{"to": "3 Si", "distance_Å": 1.88, "stretching_constant_eV_per_Å2": 10.4}, {"to": "1 Si", "distance_Å": 1.9, "stretching_constant_eV_per_Å2": 9.7}], "principal_stiffnesses_against_moving_that_atom_alone_eV_per_Å2": {"Pb": [23.5, 24.4, 24.4], "C in the pure crystal": [23.9, 24.5, 24.5]}}}, "agreement": "At 300 K, 1e20 of these defects per cm³ lower the mean conductivity by 72% in r²SCAN, 74% in HSE06 and 73% in PBEsol. So the methods agree closely on the added resistivity, whose largest value is 1.04 times the smallest. Beside that of the C that it replaces, the guest's mean stiffness is 6% higher in r²SCAN, 3% higher in HSE06 and 1% lower in PBEsol. In every method the change of mass alone scatters more than that of the bonds. The lowest resonance is at 3.1 THz in r²SCAN, 3.0 THz in HSE06 and 2.8 THz in PBEsol.", "structure": {"host": {"cell_in_Å": {"r²SCAN": {"a": 3.076, "c": 10.071}, "HSE06": {"a": 3.069, "c": 10.048}, "PBEsol": {"a": 3.079, "c": 10.08}}, "sites_in_r²SCAN": [["Si", "2a", 0.0, 0.0, 0.0], ["Si", "2b", 0.3333, 0.6667, 0.25], ["C", "2a", 0.0, 0.0, 0.1874], ["C", "2b", 0.3333, 0.6667, 0.4381]], "starting_structure": "a calculated one from the Alexandria database"}, "the_guest's_place_in_r²SCAN_as_fractions_of_the_cell": [0.333, 0.666, 0.436], "nearby_atoms_in_r²SCAN_in_Å_from_the_guest_with_x_along_a_and_y_in_the_plane_of_a_and_b": [["Pb", 0.0, 0.0, 0.0], ["Si", 0.0, -2.16, 0.8], ["Si", -1.87, 1.08, 0.8], ["Si", 1.87, 1.08, 0.8], ["Si", 0.0, 0.0, -2.31], ["C", -1.59, 2.75, 0.02], ["C", 1.59, -2.75, 0.02], ["C", 3.18, 0.01, 0.02], ["C", 1.6, 2.75, 0.02], ["C", -3.18, 0.01, 0.02], ["C", -1.58, -2.75, 0.02], ["C", 0.0, -1.84, -2.62], ["C", -1.59, 0.92, -2.62], ["C", 1.59, 0.92, -2.62], ["C", 0.0, -1.84, 2.64], ["C", -1.59, 0.92, 2.64], ["C", 1.59, 0.92, 2.64]]}, "notes": {"on all the methods": ["These values are for this defect alone, spread at random, with no clusters or precipitates. The higher concentrations may be far more than the crystal can dissolve.", "Spin–orbit coupling is left out.", "In r²SCAN, the added resistivity at 1e20 per cm³ changes by 4.5% without the finest mesh of wavevectors, by relaxation times.", "In the small supercell, one k-point leaves a force of up to 0.20 eV/Å in r²SCAN on the structure that was relaxed with several. So the defect feels its periodic images strongly there, and the other methods' differences from r²SCAN are less sure.", "The pure crystal's own force constants and scattering rates were calculated once beforehand, in 392 core-hours, which the runs below leave out."]}, "run_times": ["r²SCAN relaxation in VASP, 2 runs (72 to 256 atoms): 465 to 2,129 s each on 32 vCPUs (AMD EPYC, Intel Xeon).", "r²SCAN relaxation in VASP (72 atoms): 81 s on 16 vCPUs (Intel Xeon).", "r²SCAN force constants in VASP (72 atoms): 1,538 s on 16 vCPUs (AMD EPYC).", "the change in the force constants, and the supercell's stability, 4 runs: 1 to 3 s each on 4 vCPUs (AMD EPYC, Intel Xeon).", "r²SCAN force constants in VASP, 6 runs (256 atoms): 1,422 to 2,605 s each on 32 vCPUs (AMD EPYC, Intel Xeon).", "the T-matrix, and the Boltzmann equation in phono3py, 3 runs: 307 to 458 s each on 16 vCPUs (AMD EPYC).", "the scattering's phase shifts, for any resonances, 3 runs: 59 to 89 s each on 16 vCPUs (AMD EPYC, Intel Xeon).", "HSE06 relaxation in VASP (72 atoms): 271 s on 16 vCPUs (AMD EPYC).", "HSE06 force constants in VASP, 2 runs (72 atoms): 782 to 2,290 s each on 16 vCPUs (AMD EPYC).", "PBEsol relaxation in VASP (72 atoms): 110 s on 16 vCPUs (AMD EPYC).", "PBEsol force constants in VASP (72 atoms): 402 s on 16 vCPUs (AMD EPYC)."]}